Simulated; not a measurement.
{"series": "Exchange of hydroxide, oxide or water for Cl⁻, and a proton, to give Mo(V) with n × chloride, at a net charge of 0", "what_changes": "the number of ligands, n", "about": "These values are gathered from the members' own records, and the series may have further members that aren't given here. A pair of members is compared in the methods that have both. The methods disagree on it if two put it in opposite orders, each by more than any stated margin, and it's otherwise too close to tell if one is within that margin. Signs are counted likewise. A percentage is null where the mean size is within the margin. Agreement between methods doesn't show that they're right.", "quantities": [{"quantity": "log₁₀ K of exchange, with 12 outer waters", "methods_and_checks": ["Single points in def2-TZVPD and SMD water, with any CCSD(T) in a local approximation (DLPNO) and near its basis limit, on B3LYP-D4's structures and vibrations of the lowest forms that a learned potential proposed, at 25 °C. Any CCSD(T) has ωB97M-V's outer waters. All methods share their arrangements, which scatter by about 6 kJ/mol a solute, so small differences between members may be chance. We found too few measured constants of this sort to check it. As a rough guide, this is the check of our binding constants. Against 553 binding constants that were measured, or follow from measured constants, ωB97M-V's values with 12 outer waters were 2.5 powers of ten off on average (50% of their mean size), with a mean error of +1.8."], "members": [{"member": "n = 1", "note": "[MoO(OH)₃(H₂O)] + Cl⁻ + H⁺ ⇌ [MoOCl(OH)₂(H₂O)₂].", "ωB97M-V": 1.8, "PBE0-D3(BJ)": -0.8, "r²SCAN-D4": -0.6}, {"member": "n = 2", "note": "[MoOCl(OH)₂(H₂O)₂] + Cl⁻ + H⁺ ⇌ [MoOCl₂(OH)(H₂O)₂] + H₂O.", "ωB97M-V": -0.5, "PBE0-D3(BJ)": -0.5, "r²SCAN-D4": -2.0}], "agreement": {"margin": 0.5, "all methods": {"on_each_member's_sign": {"agree": 0, "disagree": 1, "too_close_to_tell": 1}, "on_each_pair's_order": {"agree": 0, "disagree": 0, "too_close_to_tell": 1}}, "PBE0-D3(BJ) against ωB97M-V": {"on_each_member's_sign": {"agree": 0, "disagree": 1, "too_close_to_tell": 1}, "on_each_pair's_order": {"agree": 0, "disagree": 0, "too_close_to_tell": 1}, "mean_difference": -1.3, "mean_absolute_difference_as_percent_of_the_mean_size": 113.0, "mean_absolute_difference_in_changes_between_members_as_percent_of_their_mean_size": 113.0}, "r²SCAN-D4 against ωB97M-V": {"on_each_member's_sign": {"agree": 0, "disagree": 1, "too_close_to_tell": 1}, "on_each_pair's_order": {"agree": 1, "disagree": 0}, "mean_difference": -1.95, "mean_absolute_difference_as_percent_of_the_mean_size": 169.6, "mean_absolute_difference_in_changes_between_members_as_percent_of_their_mean_size": 39.1}}}, {"quantity": "log₁₀ K of exchange, with no outer waters", "methods_and_checks": ["Single points in def2-TZVPD and SMD water, with any CCSD(T) in a local approximation (DLPNO) and near its basis limit, on B3LYP-D4's structures and vibrations of the lowest forms that a learned potential proposed, at 25 °C. Each species' form was chosen by ωB97M-V, allowing for outer waters, and so needn't be its lowest without them, or in another method. We found too few measured constants of this sort to check it. As a rough guide, this is the check of our binding constants. Against 553 binding constants that were measured, or follow from measured constants, ωB97M-V's values with no outer waters were 9.3 powers of ten off on average (185% of their mean size), with a mean error of +9.3."], "members": [{"member": "n = 1", "note": "[MoO(OH)₃(H₂O)] + Cl⁻ + H⁺ ⇌ [MoOCl(OH)₂(H₂O)₂].", "ωB97M-V": 6.8, "PBE0-D3(BJ)": 9.2, "r²SCAN-D4": 8.8, "LC-ωPBE-D3(BJ)": 9.5}, {"member": "n = 2", "note": "[MoOCl(OH)₂(H₂O)₂] + Cl⁻ + H⁺ ⇌ [MoOCl₂(OH)(H₂O)₂] + H₂O.", "ωB97M-V": 4.7, "PBE0-D3(BJ)": 7.9, "r²SCAN-D4": 6.3, "LC-ωPBE-D3(BJ)": 7.9}], "agreement": {"margin": 0.5, "all methods": {"on_each_member's_sign": {"agree": 2, "disagree": 0}, "on_each_pair's_order": {"agree": 1, "disagree": 0}}, "PBE0-D3(BJ) against ωB97M-V": {"on_each_member's_sign": {"agree": 2, "disagree": 0}, "on_each_pair's_order": {"agree": 1, "disagree": 0}, "mean_difference": 2.8, "mean_absolute_difference_as_percent_of_the_mean_size": 48.7, "mean_absolute_difference_in_changes_between_members_as_percent_of_their_mean_size": 38.1}, "r²SCAN-D4 against ωB97M-V": {"on_each_member's_sign": {"agree": 2, "disagree": 0}, "on_each_pair's_order": {"agree": 1, "disagree": 0}, "mean_difference": 1.8, "mean_absolute_difference_as_percent_of_the_mean_size": 31.3, "mean_absolute_difference_in_changes_between_members_as_percent_of_their_mean_size": 19.0}, "LC-ωPBE-D3(BJ) against ωB97M-V": {"on_each_member's_sign": {"agree": 2, "disagree": 0}, "on_each_pair's_order": {"agree": 1, "disagree": 0}, "mean_difference": 2.95, "mean_absolute_difference_as_percent_of_the_mean_size": 51.3, "mean_absolute_difference_in_changes_between_members_as_percent_of_their_mean_size": 23.8}}}, {"quantity": "the product's shortest bond from the centre to that ligand, in Å", "methods_and_checks": ["B3LYP-D4 in C-PCM water, with no outer waters. Each species' form was chosen by ωB97M-V, allowing for outer waters, and so needn't be its lowest without them, or in another method."], "members": [{"member": "n = 1", "note": "In [MoOCl(OH)₂(H₂O)₂].", "B3LYP-D4": 2.431}, {"member": "n = 2", "note": "In [MoOCl₂(OH)(H₂O)₂].", "B3LYP-D4": 2.358}]}]}